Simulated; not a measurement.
{"formula": "Zr4Fe3Ru", "space_group": "P4/mmm", "property": "Bader charges", "method": {"name": "r²SCAN, with Bader's analysis of the density", "program": "our DFT code", "known_error": "In our tests on over 100 crystals, our DFT code's and VASP's mean charges of an element differed by 0.01 e in the median, and by about 0.3 e at most, in perchlorates, where our DFT code's match a calculation with all the electrons."}, "notes": ["Sites are numbered by element in the order of the structure's list, and are given only where an element's atoms differ by 0.05 e or more.", "A Bader charge is not an oxidation state: in a salt it's usually smaller, and in an alloy it also counts how the atoms share the space.", "Our own script averages the atoms' charges, and gives any maximum of the density on a bond between two like atoms of a non-metal or metalloid to those atoms.", "Electrons between the atoms, as in an electride, count as an atom's unless the density has a maximum there.", "The remaining notes are on the crystal's structure and ground state.", "r²SCAN puts the magnetic metals Cr, Fe and Co too low in energy beside many of their compounds, so one that has been made can seem unstable, most of all where that element is among its competing phases.", "r²SCAN can give a metal moments that are too large, or that the real one lacks, and can choose the wrong order."], "structure": {"cell": {"a": 3.22, "c": 12.712}, "sites": [["Zr", "2g", 0, 0, 0.1236], ["Zr", "2g", 0, 0, 0.3705], ["Fe", "1c", 0.5, 0.5, 0], ["Fe", "2h", 0.5, 0.5, 0.2479], ["Ru", "1d", 0.5, 0.5, 0.5]], "relaxed_in": "r²SCAN", "starting_structure": "a calculated one from the Alexandria database"}, "values": {"mean_charges_e": {"Zr": 1.31, "Fe": -1.23, "Ru": -1.58}, "charges_of_unlike_sites_e": {"Zr1": 1.24, "Zr2": 1.39}, "mean_basin_volumes_Å3": {"Zr": 14.1, "Fe": 18.0, "Ru": 21.5}}, "ground_state": {"method": "r²SCAN", "program": "our DFT code", "energy_above_hull_meV_per_atom": 88, "magnetic_order": "antiferromagnetic"}, "run_times": {"this_property": ["Our DFT code, r²SCAN single point with Bader charges (16 atoms, 338 k-points, spin-polarised): 56 s on 16 vCPUs (AMD EPYC)."]}}